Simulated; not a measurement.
{"material": "amorphous Si₇₈B₂₂ oxynitride with 43% N", "nominal_atomic_percent": {"B": 8.61, "N": 26.17, "O": 34.7, "Si": 30.52}, "how_its_cells_were_made": "The learned potential PET-MAD-S 1.6 cooled 6 melts of about 100 atoms (starting temperature 3700 to 4500 K) at 100 to 120 K/ps, with its pressure corrected to DFT's, to 45% of their starting temperature, and then to 300 K in a few ps. VASP, in r²SCAN+rVV10 without spin, then relaxed each glass's atoms and volume at 0 K. Springs kept the hot anions from pairing. So fast a quench leaves more disorder than a real glass has, and the composition may really crystallise or unmix.", "cell": "Number 5 of 6. One cell's values scatter about the glass's.", "atoms_in_the_cell": {"B": 8, "N": 26, "O": 35, "Si": 31}, "structure": {"method": "A learned potential's quench, last relaxed in r²SCAN+rVV10 by our DFT code.", "cubic_cell_side_angstrom": 10.547, "positions_angstrom": {"B": [[1.33, 2.59, 4.48], [8.46, 3.03, 8.46], [3.11, 9.81, 0.97], [1.27, 7.13, 8.87], [2.91, 7.16, 6.76], [3.39, 9.67, 3.56], [10.5, 6.12, 5.91], [2.03, 0.96, 2.56]], "N": [[9.27, 1.24, 4.37], [6.23, 6.55, 7.49], [4.02, 8.34, 3.5], [9.19, 0.81, 6.74], [2.79, 10.28, 2.34], [2.33, 6.55, 7.97], [8.22, 1.68, 9.09], [4.75, 3.66, 1.03], [2.39, 8.39, 6.27], [6.17, 0.41, 7.36], [0.69, 0.66, 8.76], [0.77, 6.44, 10.11], [3.97, 6.57, 5.92], [5.52, 2.32, 9.1], [10.01, 2.95, 2.2], [6.2, 5.18, 9.93], [4.54, 4.56, 7.85], [3.26, 0.41, 7.58], [9.87, 3.05, 8.15], [2.21, 10.02, 10.36], [3.37, 5.41, 10.13], [1.08, 1.28, 3.66], [0.84, 2.54, 5.83], [0.91, 10.24, 5.97], [4.5, 2.33, 5.96], [4.38, 8.98, 0.87]], "O": [[7.28, 9.55, 1.25], [1.56, 4.52, 1.26], [7.11, 10.47, 5.0], [8.03, 4.94, 3.3], [7.4, 3.07, 1.64], [6.05, 10.4, 9.81], [9.64, 10.52, 2.02], [6.38, 7.83, 10.05], [5.06, 6.38, 1.62], [2.6, 7.03, 1.57], [5.57, 2.83, 3.55], [1.93, 3.86, 8.08], [3.14, 1.9, 9.88], [8.2, 6.13, 5.76], [1.74, 3.64, 3.73], [7.24, 2.55, 5.55], [0.11, 5.87, 4.58], [0.2, 6.51, 2.13], [7.44, 3.87, 8.06], [2.04, 1.99, 1.65], [9.09, 7.83, 0.88], [0.6, 8.38, 4.05], [8.72, 7.41, 3.6], [3.33, 10.4, 4.73], [8.35, 6.77, 8.59], [5.83, 4.66, 5.46], [9.64, 9.83, 10.17], [5.26, 8.87, 5.87], [0.8, 8.4, 8.69], [6.2, 6.95, 4.25], [7.75, 8.66, 6.77], [9.04, 5.13, 0.82], [5.3, 1.37, 1.22], [0.07, 5.15, 6.82], [10.37, 7.45, 6.35]], "Si": [[4.69, 1.31, 7.17], [8.65, 4.06, 2.02], [7.8, 7.05, 7.04], [2.62, 10.08, 6.19], [0.56, 3.66, 7.17], [5.73, 3.05, 5.15], [5.98, 9.19, 0.29], [6.68, 1.0, 8.89], [9.99, 1.32, 2.91], [1.18, 3.32, 2.2], [4.86, 5.24, 0.44], [5.94, 3.97, 8.71], [8.88, 9.45, 1.02], [2.39, 0.7, 9.08], [9.73, 1.33, 8.27], [0.63, 9.71, 9.64], [2.06, 5.87, 0.56], [8.04, 1.17, 5.48], [5.84, 2.75, 2.0], [6.77, 6.58, 9.14], [7.7, 6.29, 4.19], [4.06, 7.64, 1.91], [10.32, 7.08, 3.55], [6.57, 9.68, 6.29], [3.02, 5.02, 8.49], [10.5, 1.01, 5.59], [0.79, 8.59, 5.68], [4.54, 2.26, 0.03], [9.97, 6.49, 0.69], [4.83, 7.67, 4.85], [5.14, 5.56, 6.62]]}}, "density": {"method": "The volume that VASP's r²SCAN+rVV10 gave after the learned potential's quench.", "known_error": "It was 4% from the measured density (root mean square) in 45 oxide glasses and dense films.", "g_per_cm3": 2.66}, "thermal_conductivity": {"method": "Calculated by the harmonic theory of Allen and Feldman, in r²SCAN+rVV10 without spin, by our plane-wave PAW DFT code. That relaxed the cell's atoms again at its volume, to 0.003 eV/Å, and found its force constants by perturbation theory, at 500 eV and Γ. They were interpolated to 4×4×4 wavevectors, with the long-ranged forces of the Born charges. A mode's diffusivity sums its couplings to the others by the heat flux, and we gave that sum's delta function a Gaussian's standard deviation of 1.8 meV, which is four spacings of the lower half of the modes. The modes have Bose–Einstein statistics, and the structure is frozen at every temperature. Anharmonicity, the long free paths of sound waves, any electrons' heat and a film's interfaces are left out.", "known_error": "It usually reads low, and it failed its check on films. For about 55 bulk oxide glasses at room temperature, it gave a median 0.8 of the measured value, and 0.65 to 1.1 for eight in ten. About a quarter of those were measured as diffusivities, which we multiplied by our own heat capacities. For 19 oxide and nitride films the median was 0.8 too, but that range was 0.5 to 1.6, and it predicted the changes between one laboratory's films no better than assuming none. In–Zn and In–Ga–Zn oxides read 0.45 to 0.75, and no oxide of Hf or Zr could be checked. Other temperatures are nearly unchecked, and the cold values can be much lower still, as Si₃N₄'s was at 100 K.", "at_300_k_w_per_m_k": 1.11, "along_x_y_and_z_at_300_k_w_per_m_k": [1.08, 1.17, 1.08], "by_temperature_w_per_m_k": {"100 K": 0.441, "150 K": 0.679, "200 K": 0.861, "250 K": 1.0, "300 K": 1.11, "400 K": 1.26, "500 K": 1.36, "600 K": 1.43}}, "dielectric_response": {"method": "Perturbation theory in r²SCAN+rVV10 by our DFT code, on a shifted 2×2×2 mesh, with the ions' part from the harmonic modes at Γ. One soft mode can dominate that part in a cell.", "known_error": "These weren't themselves checked against measurements. In 356 oxide cells both constants were a median 2% above those of a method in VASP, whose static constant erred by about 25% against measured oxides. That one was 1.6 to 1.8 times too high for five of nine films with much La or Zr, and only 0.4 to 0.6 of the four highest measured constants, those of Nb₂O₅, SrTa₂O₆, LaLuO₃ and a bismuth borate.", "electronic_dielectric_constant": 2.98, "static_dielectric_constant": 6.16, "mean_born_charges_e": {"B": 2.14, "N": -2.14, "O": -1.8, "Si": 3.27}}, "run_times": ["r²SCAN+rVV10 relaxation, perturbation theory with a field and Allen–Feldman sums in our DFT code (100 atoms): 317 s on 16 vCPUs (AMD EPYC)."]}